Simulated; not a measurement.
{"formula": "AgSn2Sb", "space_group": "R-3m", "property": "relaxed structure and formation energy", "method": {"name": "r²SCAN+rVV10", "program": "dft"}, "notes": ["A learned potential took the relaxation's first steps, and DFT finished it. No distortion of lower symmetry was looked for, except any that an order of spins or orbitals brings, so the crystal may be unstable against one.", "The values with spin–orbit coupling rest on a further run, with no atom moved. All the others leave it out.", "The hull is built from a list of measured and predicted phases of these elements, in the same method. Most of those were relaxed by a learned potential and then loosely by DFT, which in a few left the potential's cell as it was.", "In our tests the cohesive energies of 22 transition metals missed by 0.4 eV per atom on average, and a compound carries its elements' errors in proportion.", "The states at the Fermi level are averaged over about 0.1 eV.", "The formation energy is relative to fcc Ag, grey Sn and rhombohedral Sb.", "Our list of phases has no other structure of this formula, so none was compared."], "structure": {"cell": {"a": 4.211, "c": 20.105}, "sites": [["Ag", "3a", 0, 0, 0], ["Sn", "6c", 0, 0, 0.2574], ["Sb", "3b", 0, 0, 0.5]], "relaxed_in": "r²SCAN+rVV10", "before_relaxation": {"source": "a calculated one from the Alexandria database", "space_group": "R-3m", "cell": {"a": 4.152, "c": 21.522}, "sites": [["Ag", "3a", 0, 0, 0], ["Sn", "6c", 0, 0, 0.2553], ["Sb", "3b", 0, 0, 0.5]]}}, "values": {"formation_energy_eV_per_atom": 0.109, "energy_above_hull_meV_per_atom": 116, "cohesive_energy_eV_per_atom": 3.12, "band_gap_eV": 0.0, "states_at_fermi_level_per_eV_per_atom": 0.39, "unenhanced_sommerfeld_coefficient_mJ_per_K2_per_mol_of_atoms": 0.91, "density_g_per_cm3": 7.54, "volume_Å3_per_atom": 25.72, "magnetic_order": "none", "formation_energy_with_spin_orbit_eV_per_atom": 0.111, "band_gap_with_spin_orbit_eV": 0.0, "states_at_fermi_level_with_spin_orbit_per_eV_per_atom": 0.39, "dimensions_of_bonding": 3, "is_polar": false, "nearest_neighbours_Å": {"Ag–Sn": 2.87, "Sn–Sb": 3.04}, "neighbours": {"Ag": "6 Sn at 2.87 Å [octahedron, angles 86 to 94°]", "Sn": "3 Ag at 2.87 Å and 3 Sb at 3.04 Å", "Sb": "6 Sn at 3.04 Å [octahedron]"}, "shortest_distances_of_other_pairs_Å": {"Sn–Sn": 3.9}, "lowest_mixture_of_other_formulas": [{"formula": "SnSb", "space_group": "C2/m", "share_of_atoms": 0.5, "formation_energy_eV_per_atom": -0.014, "structure_is_by_analogy": true}, {"formula": "Ag", "share_of_atoms": 0.25}, {"formula": "Sn", "share_of_atoms": 0.25}], "energy_above_that_mixture_meV_per_atom": 116}, "notes_on_the_results": {"notes": ["No moments survive from a start with parallel spins."], "on_the_method": {"known_error": "On compounds with a large volume per atom in our tests, it missed measured formation enthalpies by 0.06 eV per atom and volumes by 1.7% on average. Its competing phases and elements may have used any of our builds. Put on one zero, their energies agreed within 0.13 meV per atom in nine of ten, but about one magnetic run in fifty ended in another state."}}, "run_times": {"relaxation_and_ground_state": ["The learned potential PET-MAD, first guess at the structure, which DFT may not use (4 atoms): 14 s on 4 vCPUs (AMD EPYC).", "r²SCAN+rVV10 single point, 3 runs (4 atoms): from 5 s (108 k-points, spin-polarised) to 19 s (338 k-points, spin-polarised, light settings) on 4 vCPUs, summing to 31 s.", "r²SCAN+rVV10 relaxation (4 atoms, 392 k-points, 6 steps): 16 s on 4 vCPUs (Intel Xeon).", "r²SCAN+rVV10 relaxation (4 atoms, 2,048 k-points, 6 steps): 14 s on 16 vCPUs (AMD EPYC).", "r²SCAN+rVV10 single point with band energies (4 atoms, 500 k-points, bands at 213 k-points): 14 s on 4 vCPUs (Intel Xeon).", "r²SCAN+rVV10 single point with density of states (4 atoms, 1,372 k-points): 11 s on 4 vCPUs (AMD EPYC).", "r²SCAN+rVV10+SOC single point with density of states (4 atoms, 1,372 k-points): 29 s on 16 vCPUs (Intel Xeon).", "Together these used 17 vCPU-minutes."]}}